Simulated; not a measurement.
{"formula": "C6H16Br6N4O4Re", "space_group": "P-1", "property": "refractive index and optical absorption", "method": {"name": "r²SCAN+rVV10 by independent particles, moved to HSE06's gap, without excitons, local fields, phonons or spin–orbit coupling", "program": "dft", "known_error": "We have no test on magnets, and in our tests on 54 other crystals with direct gaps over 1.2 eV, it missed the refractive index measured below the gap by 3% on average."}, "notes": ["In a magnet one shift for all transitions is crude, and those within an ion's own shell, which colour many such crystals, are missing. If p, d or f levels of Re form a band edge, spin–orbit coupling mixes them, which can brighten a weak or forbidden transition, though not one that parity forbids, and can shrink the spread between polarisations.", "Spin–orbit coupling, which is left out, may change the gap and this spectrum.", "The onsets share the error of HSE06's gap. In our one test on a magnet of a 4d or 5d metal HSE06's gap was about 2 eV wider than the measured one, and in 44 magnetic insulators of 3d metals it missed by 0.7 eV on average.", "Coordinates of k are in the reciprocal axes of the conventional cell.", "The remaining notes are on the crystal's structure and ground state.", "Without a U, the gap in r²SCAN+rVV10 of a compound with moments on an open d shell can be several times too narrow.", "With spin–orbit coupling a gap in r²SCAN+rVV10 is usually too narrow, so it needn't be nearer the real one than the gap without.", "The magnetic orders were compared without spin–orbit coupling, which is strong on Re, and can change which is lowest.", "r²SCAN+rVV10 can choose the wrong magnetic order, or give one to a crystal that really has none."], "caution": "The crystal's structure or ground state is in some doubt; see the notes after the results.", "structure": {"cell": {"a": 8.505, "b": 8.329, "c": 7.917, "alpha": 112.53, "beta": 110.8, "gamma": 95.59}, "sites": [["N", "2i", 0.3317, 0.6057, 0.559], ["N", "2i", 0.4654, 0.6654, 0.395], ["H", "2i", 0.1683, 0.5774, 0.8716], ["H", "2i", 0.1685, 0.7851, 0.5484], ["H", "2i", 0.2757, 0.4309, 0.8528], ["H", "2i", 0.3466, 0.1666, 0.8565], ["H", "2i", 0.2959, 0.5591, 0.6481], ["H", "2i", 0.3397, 0.8603, 0.3347], ["H", "2i", 0.522, 0.3162, 0.9662], ["H", "2i", 0.4508, 0.324, 0.6693], ["Re", "1a", 0, 0, 0], ["C", "2i", 0.2677, 0.7327, 0.5077], ["C", "2i", 0.3519, 0.7702, 0.4037], ["C", "2i", 0.4524, 0.5645, 0.4896], ["O", "2i", 0.2665, 0.5442, 0.844], ["O", "2i", 0.4043, 0.2723, 0.8553], ["Br", "2i", 0.0962, 0.1169, 0.3749], ["Br", "2i", 0.059, 0.3181, 0.0416], ["Br", "2i", 0.3096, 0.0012, 0.0488]], "relaxed_in": "r²SCAN+rVV10", "starting_structure": "a measured one from the Crystallography Open Database"}, "values": {"refractive_index_at_long_wavelengths": 1.88, "electronic_permittivity": 3.55, "refractive_index_at_589_nm": 1.96, "refractive_index_at_589_nm_by_polarisation": {"at 64° from c": 1.81, "at 30° from c": 1.95, "at 32° from b": 2.1}, "birefringence_at_long_wavelengths": 0.237, "birefringence_at_589_nm": 0.29, "abbe_number": 15, "onset_of_direct_absorption_at_1_per_μm_eV": 3.33, "onset_above_band_gap_eV": 0.44, "onset_of_direct_absorption_at_10_per_μm_eV": 3.93, "direct_absorption_at_589_nm_per_μm": 0, "efficiency_of_an_ideal_solar_cell_0.5_μm_thick_by_direct_absorption_percent": 1.5}, "ground_state": {"method": "r²SCAN+rVV10", "program": "dft", "energy_above_hull_meV_per_atom": 142, "magnetic_order": "ferromagnetic", "kind_of_order_is_decided_in_this_method": false}, "notes_on_the_results": {"notes": ["Every transition is moved up by 0.93 eV, which makes the least direct gap 3.32 eV, as in HSE06. The band gap in HSE06 is 2.89 eV, and without a phonon or the flip of a spin nothing is absorbed between the two.", "The transition across r²SCAN+rVV10's least direct gap, at a point near k = (0.1, −0.31, 0.5), is weak: its Kane energy 2|p|²/m is 0.07 eV, as a mean over polarisations. The first transition at that point whose mean Kane energy is 1 eV or more lies 0.94 eV higher.", "Some polarisation reaches 1 per μm at 3.32 eV, and at 3.68 eV all of them do, a spread of 0.36 eV. The first polarisation lies at 27° from b and the last at 46° from a, 88° apart.", "Up to 10 eV, the mean ε₂, smoothed by 0.1 eV, has peaks of 5.1 at 4.3 eV, 1.6 at 5.0 eV, 2.0 at 5.6 eV and 3.2 at 7.2 eV.", "Sunlight (AM1.5G) offers 2.5 mA/cm² above the band gap of 2.89 eV, of which a film 500 nm thick on a mirror, with no reflection at its front, absorbs 0.6 by direct transitions. With only the radiative loss of a perfect absorber with that gap, a film's efficiency would be 1.5%.", "The remaining notes are on the crystal's structure and ground state.", "The magnetic order is undecided, since the lowest states are too close to rank with confidence. The spins lie 7.9 Å or more apart and hardly couple, so they would be paramagnetic at all but the lowest temperatures.", "The gap depends on the order: in r²SCAN+rVV10 and on the same k-points, another state, with opposed spins and no net moment, has a gap that is 0.11 eV wider."]}, "run_times": {"this_property": ["HSE06 single point with band energies (37 atoms, 3×3×3 k-mesh, bands at 11 k-points, spin-polarised): 49 s on 32 vCPUs (AMD EPYC).", "r²SCAN+rVV10 single point with independent-particle optics (37 atoms, 96 k-points, 181 bands, k·p interpolation between the k-points, spin-polarised): 2.2 min on 16 vCPUs (AMD EPYC).", "r²SCAN+rVV10 single point with independent-particle optics (37 atoms, 96 k-points, 1 k-point for the optics, 56 empty bands, spin-polarised): 1.7 min on 16 vCPUs (AMD EPYC).", "Together these used 88 vCPU-minutes."]}}